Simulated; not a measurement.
{"formula": "Tl2ZnI4", "space_group": "P2_1", "property": "band gap", "method": {"name": "HSE06, without phonons or spin–orbit coupling, but for the values that name the coupling", "program": "dft", "known_error": "In our tests on ten halides of Tl or Pb, HSE06 without spin–orbit coupling missed the measured gap by 0.3 eV on average, either way."}, "notes": ["The change that spin–orbit coupling makes to the gap is from HSE06 made self-consistent with it.", "In our tests on five halides of Tl or Pb, HSE06's gap with the coupling was 0.4 to 1.0 eV narrower than the measured one.", "Coordinates of k are in the reciprocal axes of the conventional cell."], "values": {"band_gap_eV": 3.55, "gap_type": "direct", "valence_top_at": "zone-boundary point k = (0.5, 0, 0)", "conduction_bottom_at": "zone-boundary point k = (0.5, 0, 0)", "least_direct_gap_eV": 3.55, "band_gap_with_spin_orbit_eV": 3.0, "gap_type_with_spin_orbit": "indirect", "least_direct_gap_with_spin_orbit_eV": 3.06}, "structure": {"cell": {"a": 7.706, "b": 8.009, "c": 9.214, "beta": 107.61}, "sites": [["Tl", "2a", 0.2321, 0, 0.0566], ["Tl", "2a", 0.2506, 0.9899, 0.5647], ["Zn", "2a", 0.2159, 0.5452, 0.8005], ["I", "2a", 0.0243, 0.2712, 0.7487], ["I", "2a", 0.0345, 0.2799, 0.2679], ["I", "2a", 0.4044, 0.576, 0.0864], ["I", "2a", 0.4123, 0.5689, 0.615]], "relaxed_in": "r²SCAN+rVV10", "starting_structure": "a measured one from the Crystallography Open Database"}, "ground_state": {"method": "r²SCAN+rVV10", "program": "dft", "energy_above_hull_meV_per_atom": 1, "band_gap_eV": 3.11, "band_gap_with_spin_orbit_eV": 2.57, "magnetic_order": "none"}, "run_times": {"this_property": ["HSE06 single point with band energies, 2 runs (14 atoms, 12 k-points): 44 s (bands at 3 k-points) and 86 s (bands at 8 k-points) on 16 vCPUs (AMD EPYC).", "HSE06+SOC single point with band energies (14 atoms, 12 k-points, bands at 3 k-points): 4.6 min on 32 vCPUs (AMD EPYC).", "Together these used 3.0 vCPU-hours."]}}